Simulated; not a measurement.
{"formula": "Si5O(PO4)6", "space_group": "R-3", "property": "point defect", "of": {"defect": "Al on Si's site", "site": ["Si", "6c", 0, 0, 0.4342]}, "method": {"name": "HSE06 supercell at one k-point, with the atoms held where r²SCAN left them after a search in PBEsol, and corrected for its size", "program": "VASP 6.6.1, with our DFT code for the band gap and the permittivities, and pydefect 0.10.1 for the correction", "known_error": "Only two deep acceptors' levels were checked, which were 0.06 and 0.13 eV deeper than measured; it binds localised holes less deeply than our study in r²SCAN, by up to 2 eV in the widest gaps."}, "notes": ["Only the nearest neighbours are listed, so longer bonds may be left out.", "The remaining notes are on the crystal's structure and ground state.", "The gap in r²SCAN is typically 20 to 30% too narrow, by our tests."], "caution": "Some of these results are doubtful; see the notes after them.", "structure": {"cell": {"a": 7.868, "c": 24.196}, "sites": [["Si", "3a", 0, 0, 0], ["Si", "6c", 0, 0, 0.1799], ["Si", "6c", 0, 0, 0.4342], ["P", "18f", 0.0191, 0.2856, 0.9075], ["O", "3b", 0, 0, 0.5], ["O", "18f", 0.0206, 0.8188, 0.4101], ["O", "18f", 0.0647, 0.2092, 0.9593], ["O", "18f", 0.0804, 0.8742, 0.7783], ["O", "18f", 0.0828, 0.87, 0.1374]], "relaxed_in": "r²SCAN", "starting_structure": "a calculated one from the Materials Project"}, "values": {"host_band_gap_eV": 7.84, "stable_charges": [0, -1], "further_charges_may_be_stable": true, "transition_levels": [{"charges": "0/-1", "above_valence_band_eV": null, "below_conduction_band_eV": null}]}, "ground_state": {"method": "r²SCAN", "program": "our DFT code", "energy_above_hull_meV_per_atom": 0, "magnetic_order": "none"}, "notes_on_the_results": {"notes": ["Charges from +1 to −1 were calculated, in a supercell of 108 atoms whose images lie 9.3 Å apart. There, at one mean-value k-point, away from Γ, VASP relaxed ten defect structures with PBEsol, and then, with r²SCAN, the best at each charge that the defect held. A relaxation stops, often at its first step in the second functional, once it is predicted to gain under 4 meV more in the first or 8 meV in the second, and that gain is counted. One that runs out of steps may have up to 50 meV left. The size correction (after Kumagai and Oba) uses a static permittivity of 5.0 to 5.4 by axis. Of three sites it is on the one that is lowest at a charge of −1, by 0.03 and 0.22 eV in PBEsol. Its other charges were started only there, and on another site its levels may differ.", "VASP then ran HSE06 on two of the defect's structures and on the perfect cell, with the atoms held. Those are the states that were stable in r²SCAN or might become so, and the hybrid hasn't tested any other charge. The valence-band top is the perfect cell's highest level, moved by r²SCAN's step from its k-point to the true top, and the gap of 7.8 eV is HSE06's by our DFT code.", "As the Fermi level rises through the gap, the defect's charge goes from 0 to −1. (0/−1) isn't settled: at a charge of 0, the study in r²SCAN, with self-interaction taken out, traps its hole, and the hybrid binds it less than that study does, and by under 0.6 eV if at all, on a structure from that study. It isn't known whether the defect can turn positive.", "Counting from the valence-band top, the study from r²SCAN's energies, in the same gap, has (0/−1) at 1.72 eV. That study's energy at a charge of 0 isn't plain r²SCAN's, whose self-interaction tends to spread a carrier. The trapped hole's energy is taken from its orbital, as calculated in the same structure without that carrier.", "At a charge of −1, it has 4 O at 1.70 to 1.73 Å, where Si had 4 O at 1.59 to 1.62 Å.", "With self-interaction taken out, the study in r²SCAN traps a hole 1.72 eV from the valence-band top, at a charge of 0. Methods can differ by half an eV or more on such a carrier, even on one structure.", "These further numbers aren't settled. A state at a charge of 0 isn't counted, since a carrier is bound less than in r²SCAN with its self-interaction taken out. If it is counted, then by HSE06's own states, at 0 and −1, (0/−1) lies 0.53 eV above the valence-band top.", "No starting structure put a second hole into the first one's distortion, so a state with two may lie lower than any here, which would deepen its level or add one.", "HSE06 often makes so wide a gap too narrow, by a few tenths of an eV or, in the widest, by over 2 eV, so levels may lie further from one edge or both than is given, and one just inside the true gap may be missed."]}, "run_times": {"this_property": ["Our DFT code, r²SCAN single point (36 atoms, 25 k-points): 10 s on 4 vCPUs (AMD EPYC).", "Our DFT code, HSE06 single point with band energies (36 atoms, 16 k-points, bands at 1 k-point): 66 s on 16 vCPUs (AMD EPYC).", "Our DFT code, r²SCAN single point with band energies (36 atoms, 4×4×4 k-mesh, bands at 4 k-points): 8 s on 16 vCPUs (AMD EPYC).", "Our DFT code, r²SCAN DFPT Γ-point phonons, permittivity and Born charges with their ground state (36 atoms, 25 k-points, further k-points of its own for the field's response): 82 s on 16 vCPUs (AMD EPYC).", "pydefect, finite-size charge corrections, 17 runs: 2 to 4 s each on 4 vCPUs (AMD EPYC), summing to 43 s.", "Its runs, timed or not, include those on the perfect crystal, and the semilocal search for the defect's structures."]}}